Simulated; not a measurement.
{"material": "amorphous Sn₇₆Ga₁₆Hf₈ oxide", "family": "amorphous oxide semiconductors", "design": {"base": "Sn", "second": "Hf", "second_percent": 8, "third": "Ga", "third_percent": 16, "fourth": null, "fourth_percent": 0}, "nominal_atomic_percent": {"Ga": 5.48, "Hf": 2.74, "O": 65.75, "Sn": 26.03}, "method": "One cell of this glass, which learned potentials quenched from the melt and DFT then relaxed. One cell's values scatter about the glass's. Springs kept the hot anions from pairing. So fast a quench leaves more disorder than a real glass has, and the composition may really crystallise or unmix. VASP then calculated the cells in r²SCAN+rVV10 at one k-point, without spin. A cell counts as relaxed if no force is over 0.15 eV/Å. A learned potential proposes how the ions follow a strain or a field, and directions in which it slides are pinned. That can leave one cell's modulus a fifth too high. The moduli are Voigt's averages, an upper bound. Neighbours are counted within 1.32 times the cation's usual distance to its three nearest anions, and their means are over the cations. The mean bond length averages each kind of bond's median. The formation energy is from the elements' crystals and molecules, whose runs had their own cutoff and k-meshes, with no correction. The electrons' responses are plain r²SCAN's. The spectrum is of independent electrons on a finer mesh, with the empty bands raised by HSE06's shift. Tauc's line is fitted where α is 30,000 to 200,000 per cm, and no gap is given where it ends well below the cells' lowest transitions. The index is at 633 nm, from ε∞ in a finite field, with that spectrum's dispersion.", "check_against_measurements": {"summary": "Against measurements on dense films and bulk glasses of oxides and oxynitrides, this method's mean error, and its root-mean-square error in a change, were: density 1% low and 5% (45 cases); Young's modulus 18% low and 21% (29 cases); index 1% high and 3% (34 cases); dielectric constant κ 3% low and 37% (76 cases); Tauc gap 13% low and 23% (31 cases, and 1 with no value). Over amorphous materials of all sorts, they were 1% high and 2% for 50 bond lengths, and 1% high and 13% for 53 coordination numbers. No formation energy or thermal conductivity was compared.", "properties": {"density": {"bar": "met", "least_change_taken_as_resolved": "12%"}, "Young's modulus": {"bar": "missed, with an error in a change of 21% (23% among films), against a bar of 11% and 64% for predicting no change", "least_change_taken_as_resolved": "26%"}, "refractive index": {"bar": "missed, with an error in a change of 4.1% among films, against a bar of 3.5% and 19% for predicting no change", "least_change_taken_as_resolved": "7%"}, "dielectric constant κ": {"bar": "missed, with an error in a change of 37% (45% among films), against a bar of 15% and 90% for predicting no change", "least_change_taken_as_resolved": "57%"}, "mean bond length": {"bar": "missed, with an error in a change of 2.7% among films, against a bar of 2% and 22% for predicting no change", "least_change_taken_as_resolved": "4%"}, "mean coordination number": {"bar": "missed, with an error in a change of 13% (15% among films), against a bar of 10% and 69% for predicting no change", "least_change_taken_as_resolved": "17%"}}}, "atoms_in_the_cell": {"Ga": 6, "Hf": 2, "O": 67, "Sn": 27}, "density_g_per_cm3": 6.388, "youngs_modulus_gpa": 106.161, "mean_coordination": 5.571, "mean_bond_length_angstrom": 2.042, "formation_energy_ev_per_atom": -1.873, "bulk_modulus_gpa": 108.202, "shear_modulus_gpa": 39.717, "failures": [], "structure_from_the_learned_potential": {"cubic_cell_side_angstrom": 10.966, "positions_angstrom": {"Ga": [[9.713, 1.396, 1.294], [3.965, 0.965, 5.611], [4.418, 10.029, 3.361], [0.456, 2.588, 3.806], [3.271, 1.94, 2.467], [0.055, 9.235, 6.778]], "Hf": [[8.503, 8.024, 3.387], [1.186, 1.468, 7.152]], "O": [[8.361, 2.178, 4.365], [6.76, 9.07, 7.437], [6.326, 3.942, 0.157], [6.889, 7.953, 4.78], [9.821, 8.488, 9.877], [9.817, 5.403, 5.923], [7.033, 9.081, 2.182], [9.755, 4.763, 9.151], [6.864, 8.871, 10.527], [10.266, 2.064, 8.036], [8.604, 9.844, 4.264], [4.147, 2.169, 9.769], [4.41, 4.978, 3.671], [8.593, 10.799, 9.041], [3.114, 7.938, 8.141], [9.582, 8.24, 7.225], [2.974, 9.426, 4.473], [10.347, 4.095, 3.662], [1.212, 4.0, 0.006], [7.279, 3.85, 2.855], [5.276, 2.436, 5.173], [9.288, 8.12, 1.669], [8.146, 5.89, 0.378], [4.277, 7.344, 0.059], [8.067, 6.577, 8.5], [3.65, 10.063, 9.556], [2.671, 0.051, 6.789], [2.133, 3.178, 3.309], [3.348, 5.355, 9.085], [6.119, 4.323, 8.647], [0.03, 1.94, 5.482], [4.038, 7.152, 5.917], [4.655, 8.148, 3.17], [10.91, 1.335, 10.667], [4.931, 10.295, 6.016], [10.489, 7.67, 4.249], [1.575, 2.781, 8.682], [10.767, 5.946, 1.512], [0.901, 6.316, 8.096], [0.387, 10.609, 7.966], [2.669, 1.393, 0.893], [6.123, 10.931, 3.938], [6.073, 0.682, 10.762], [4.593, 10.051, 1.465], [4.134, 4.551, 6.615], [8.361, 0.289, 6.301], [1.119, 9.426, 10.549], [3.548, 0.728, 3.773], [5.046, 2.507, 2.264], [6.255, 1.775, 7.828], [3.552, 4.502, 0.938], [1.609, 6.955, 0.019], [0.139, 10.276, 5.191], [8.148, 2.724, 9.578], [6.571, 5.166, 5.39], [9.679, 3.239, 0.854], [1.711, 5.102, 5.713], [2.669, 2.344, 5.945], [8.677, 5.926, 3.519], [8.008, 3.394, 6.662], [6.132, 6.329, 2.278], [10.617, 1.178, 2.934], [1.849, 6.043, 3.255], [9.475, 10.567, 0.683], [1.438, 8.22, 6.077], [7.83, 1.106, 1.856], [1.158, 8.916, 2.123]], "Sn": [[10.501, 10.491, 9.82], [5.365, 6.678, 4.411], [5.444, 4.496, 1.864], [3.218, 3.979, 4.93], [2.913, 3.701, 9.96], [10.693, 3.116, 9.801], [8.333, 1.594, 7.82], [1.142, 8.903, 4.035], [6.127, 2.452, 9.771], [5.968, 3.669, 6.739], [2.836, 8.331, 10.083], [9.049, 4.888, 1.795], [7.737, 4.937, 9.697], [3.348, 9.08, 6.469], [0.238, 5.812, 4.445], [6.908, 9.854, 5.634], [5.546, 8.069, 1.307], [9.973, 6.28, 7.753], [9.594, 0.567, 4.683], [2.749, 6.058, 7.333], [8.044, 8.668, 8.826], [4.05, 0.348, 10.938], [1.774, 5.454, 1.355], [8.361, 4.308, 4.84], [6.637, 1.838, 3.362], [7.483, 10.404, 0.721], [10.955, 8.028, 0.712]]}}, "structure_relaxed_by_dft": {"cubic_cell_side_angstrom": 10.951, "positions_angstrom": {"Ga": [[9.72, 1.388, 1.288], [3.95, 0.952, 5.616], [4.41, 10.03, 3.366], [0.471, 2.595, 3.817], [3.256, 1.953, 2.451], [0.051, 9.211, 6.738]], "Hf": [[8.492, 8.002, 3.379], [1.177, 1.462, 7.153]], "O": [[8.353, 2.178, 4.361], [6.735, 9.063, 7.416], [6.302, 3.933, 0.152], [6.891, 7.938, 4.783], [9.809, 8.449, 9.833], [9.813, 5.404, 5.941], [7.017, 9.09, 2.186], [9.742, 4.755, 9.143], [6.854, 8.844, 10.51], [10.259, 2.058, 8.041], [8.589, 9.841, 4.231], [4.15, 2.165, 9.75], [4.399, 4.985, 3.665], [8.571, 10.777, 9.035], [3.103, 7.923, 8.132], [9.551, 8.225, 7.192], [2.957, 9.416, 4.46], [10.349, 4.11, 3.683], [1.207, 3.996, 0.03], [7.268, 3.846, 2.84], [5.228, 2.468, 5.168], [9.244, 8.077, 1.638], [8.119, 5.878, 0.375], [4.256, 7.339, 0.08], [8.04, 6.564, 8.493], [3.655, 10.041, 9.54], [2.654, 0.03, 6.79], [2.138, 3.212, 3.304], [3.34, 5.348, 9.089], [6.12, 4.32, 8.634], [0.022, 1.929, 5.486], [4.042, 7.142, 5.916], [4.658, 8.142, 3.182], [10.896, 1.326, 10.65], [4.923, 10.265, 5.986], [10.456, 7.652, 4.24], [1.582, 2.768, 8.69], [10.745, 5.927, 1.499], [0.904, 6.288, 8.088], [0.365, 10.591, 7.934], [2.654, 1.412, 0.864], [6.112, 10.945, 3.937], [6.072, 0.673, 10.753], [4.559, 10.044, 1.465], [4.145, 4.55, 6.636], [8.361, 0.281, 6.287], [1.116, 9.412, 10.504], [3.526, 0.746, 3.771], [5.039, 2.51, 2.255], [6.245, 1.766, 7.809], [3.546, 4.506, 0.958], [1.606, 6.949, 0.034], [0.149, 10.247, 5.15], [8.144, 2.698, 9.577], [6.575, 5.154, 5.381], [9.663, 3.239, 0.855], [1.752, 5.084, 5.696], [2.651, 2.336, 5.957], [8.641, 5.914, 3.522], [8.017, 3.386, 6.661], [6.139, 6.333, 2.272], [10.62, 1.185, 2.93], [1.828, 6.152, 3.252], [9.482, 10.523, 0.681], [1.431, 8.161, 6.046], [7.837, 1.107, 1.836], [1.093, 8.957, 2.093]], "Sn": [[10.486, 10.472, 9.791], [5.364, 6.667, 4.418], [5.442, 4.503, 1.862], [3.273, 3.938, 4.945], [2.911, 3.693, 9.972], [10.688, 3.115, 9.804], [8.328, 1.583, 7.808], [1.146, 8.854, 4.001], [6.129, 2.438, 9.759], [5.977, 3.668, 6.735], [2.825, 8.316, 10.069], [9.029, 4.888, 1.796], [7.732, 4.917, 9.685], [3.335, 9.057, 6.454], [0.267, 5.815, 4.485], [6.908, 9.841, 5.613], [5.536, 8.069, 1.314], [9.957, 6.287, 7.768], [9.592, 0.562, 4.665], [2.756, 6.043, 7.327], [8.013, 8.649, 8.806], [4.045, 0.353, 10.915], [1.765, 5.456, 1.376], [8.374, 4.305, 4.844], [6.645, 1.846, 3.328], [7.491, 10.379, 0.711], [10.918, 8.015, 0.689]]}}, "run_times": ["melt and quench on the learned potential PET-MAD-S 1.6 (with VASP's single points, to correct its pressure), 6 runs (97 to 102 atoms): 2,972 to 3,578 s each on 16 vCPUs (AMD EPYC, Intel Xeon).", "r²SCAN+rVV10 relaxation in VASP, 6 runs (97 to 102 atoms): 526 to 1,265 s each on 16 vCPUs (AMD EPYC, Intel Xeon).", "r²SCAN response to a field in VASP, 4 runs (97 to 102 atoms): 1,249 to 2,113 s each on 16 vCPUs (AMD EPYC, Intel Xeon).", "r²SCAN+rVV10 force constants in VASP, 4 runs (97 to 102 atoms): 1,018 to 1,999 s each on 16 vCPUs (AMD EPYC, Intel Xeon).", "r²SCAN+rVV10 elastic constants in VASP, 6 runs (97 to 102 atoms): 2,055 to 2,790 s each on 16 vCPUs (AMD EPYC, Intel Xeon).", "HSE06 levels in VASP, 4 runs (97 to 102 atoms): 213 to 366 s each on 16 vCPUs (Intel Xeon).", "r²SCAN optical spectrum in VASP, 4 runs (97 to 102 atoms): 1,090 to 1,243 s each on 16 vCPUs (AMD EPYC, Intel Xeon)."]}